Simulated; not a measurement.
{"formula": "Y2Hf2O5Se2", "space_group": "I4/mmm", "property": "Seebeck coefficient against doping and temperature", "of": {"carriers": "holes"}, "method": {"name": "Boltzmann equation at a constant relaxation time, on HSE06's bands with spin–orbit coupling, as our own script fitted them to its levels and r²SCAN's", "program": "The DFT code and BoltzTraP2 26.3.1", "known_error": "In our only tests with gaps over 1 eV in r²SCAN, on three oxides and TiCoSb, whose gaps reach 2.2 eV, it fell short of all 14 measured coefficients, typically by a third. Our checks add no k-points between the lines that a note describes, so a value can occasionally be off by several times what they show, above all where many bands cross near an edge, as in a supercell."}, "notes": ["Each mass is that of one parabolic band with as many holes and the same conductivity or Seebeck coefficient.", "While one sign of carrier conducts, the coefficient depends on how the relaxation time changes with energy, and not on its length. The second set of values has scattering in proportion to the density of states, which in doped crystals missed measurements by more, nearly always falling short, and sometimes had the wrong sign.", "The highest power factor is sought among the dopings of 10¹⁷ to 10²¹ per cm³ that give the coefficient the carriers' own sign, and leave the Fermi level within 0.5 eV of the gap.", "Doping only moves the Fermi level in the static crystal's bands, which is crude at 10²¹ per cm³. Phonon drag and polarons are left out, and whether the crystal can be so doped or so heated isn't calculated.", "The remaining notes are on the crystal's structure and ground state.", "The gap in r²SCAN is typically 20 to 30% too narrow, by our tests.", "With spin–orbit coupling a gap in r²SCAN is usually too narrow, so it needn't be nearer the real one than the gap without."], "caution": "Some of these results are doubtful; see the notes after them.", "structure": {"cell": {"a": 3.944, "c": 24.362}, "sites": [["Y", "4e", 0, 0, 0.3343], ["Hf", "4e", 0, 0, 0.0796], ["O", "2a", 0, 0, 0], ["O", "8g", 0, 0.5, 0.1031], ["Se", "4e", 0, 0, 0.2065]], "relaxed_in": "r²SCAN", "starting_structure": "a calculated one, made by putting other elements into a structure from the Materials Project or the Crystallography Open Database and relaxing it with the learned potential PET-OMat"}, "values": {"net_doping_per_cm3": [1e+18, 1e+19, 1e+20, 1e+21], "seebeck_coefficient_microvolt_per_K": {"300 K": [466, 268, 81, 15], "600 K": [529, 331, 139, 43], "900 K": [576, 379, 188, 76]}, "seebeck_coefficient_with_scattering_by_density_of_states_microvolt_per_K": {"300 K": [456, 258, 66, -29], "600 K": [506, 307, 108, -35], "900 K": [538, 339, 140, -19]}, "seebeck_coefficient_by_axis_microvolt_per_K": {"a": {"300 K": [466, 268, 81, 13], "600 K": [528, 330, 139, 40], "900 K": [576, 378, 187, 74]}, "c": {"300 K": [null, null, null, 184], "600 K": [null, null, null, 208], "900 K": [null, null, null, 207]}}, "conductivity_over_relaxation_time_1e18_per_ohm_m_s": {"300 K": [0.049, 0.49, 4.3, 18], "600 K": [0.043, 0.42, 3.8, 17], "900 K": [0.036, 0.35, 3.2, 17]}, "conductivity_over_relaxation_time_by_axis_1e18_per_ohm_m_s": {"a": {"300 K": [0.073, 0.73, 6.5, 27], "600 K": [0.064, 0.63, 5.7, 26], "900 K": [0.053, 0.53, 4.8, 25]}, "c": {"300 K": [null, null, null, 0.56], "600 K": [null, null, null, 0.85], "900 K": [null, null, null, 0.97]}}, "fermi_level_below_the_valence_band_top_eV": {"300 K": [-0.09, -0.03, 0.07, 0.37], "600 K": [-0.22, -0.1, 0.05, 0.35], "900 K": [-0.37, -0.19, 0.01, 0.33]}, "conductivity_mass_in_electron_masses": {"300 K": [0.58, 0.58, 0.65, 1.5], "600 K": [0.66, 0.67, 0.74, 1.6], "900 K": [0.79, 0.8, 0.88, 1.7]}, "seebeck_mass_in_electron_masses": {"300 K": [0.81, 0.78, 0.61, 0.49], "600 K": [0.66, 0.65, 0.59, 0.72], "900 K": [0.63, 0.63, 0.62, 0.88]}, "highest_power_factor_over_relaxation_time_1e10_W_per_m_K2_s": {"300 K": 4.3, "600 K": 7.7, "900 K": 11}, "doping_at_that_power_factor_per_cm3": {"300 K": 3e+19, "600 K": 6e+19, "900 K": 1e+20}, "seebeck_coefficient_at_that_power_factor_microvolt_per_K": {"300 K": 173, "600 K": 175, "900 K": 168}, "gap_of_these_bands_eV": 2.92}, "ground_state": {"method": "r²SCAN", "program": "dft", "energy_above_hull_meV_per_atom": 35, "magnetic_order": "none"}, "notes_on_the_results": {"notes": ["The bands are r²SCAN's, corrected by a fit to HSE06's own levels at 36 k-points. Near the edges the fit misses a point that is left out of it by about 5 meV, on average.", "The bands have a gap of 2.92 eV, against a gap of 2.46 eV in r²SCAN with spin–orbit coupling.", "The sums count the calculated bands' states within 1.2 eV of the band edges, with BoltzTraP2's limit on the Fermi function's argument (fd._FD_XMAX) set to 60. For the second set, our script finds the mean squared velocity at each energy in bins of 0.005 meV, on up to eight randomly shifted k-meshes.", "BoltzTraP2 interpolated the bands from 197 k-points that symmetry leaves distinct, and misses further points near the edges by about 1 meV. The crystal's lattice planes lie up to 12.2 Å apart, so each k-point near a band edge was put on a line of 16 across the zone, at right angles to those planes. As a check, the sums were repeated with lines of half as many, and with a Fourier series that is smoother from one line to the next, each time with other random shifts. That changes the given tables of Seebeck coefficients and conductivities by 4% or less, with a coefficient's size taken as at least 86 μV/K and at most 500. Any that it changes by over 5%, or doesn't give, is null, as is an axis's coefficient wherever its conductivity is. So is any mass or power factor that rests on one, or itself changes by over 10%, or whose best doping isn't settled. The values along an axis are null wherever it conducts under 2% as well as the best, since the fit's errors of a few meV can exceed the bands' own dispersion along it.", "The values without an axis are for grains of all orientations side by side. It can conduct under 5% as well along c as it does at best, so the coefficient there is of little use."]}, "run_times": {"this_property": ["r²SCAN+SOC single point with band energies, 3 runs (11 atoms, 49 k-points): from 15 s (bands at 36 k-points) to 41 s (bands at 40 k-points) on 16 vCPUs (Intel Xeon), summing to 82 s.", "r²SCAN+SOC single point with band energies (11 atoms, 49 k-points, bands at 6 k-points): 39 s on 4 vCPUs (Intel Xeon).", "Gaussian-process model of a hybrid's correction to the bands, 3 runs: 1 to 2 s each on 4 vCPUs (AMD EPYC), summing to 4 s.", "HSE06+SOC single point with band energies, 2 runs (11 atoms, 25 k-points, light settings): 91 s (bands at 12 k-points) and 98 s (bands at 18 k-points) on 16 vCPUs (Intel Xeon).", "r²SCAN+SOC single point with band energies, 2 runs (11 atoms, 49 k-points, bands at 62 k-points): 35 to 43 s each on 16 vCPUs (Intel Xeon).", "BoltzTraP2, band interpolation and Boltzmann transport, 3 runs (11 atoms, 9 bands): from 19 s (197 irreducible k-points) to 21 s (113 irreducible k-points) on 4 vCPUs (AMD EPYC), summing to 60 s.", "Together these used 1.7 vCPU-hours."]}}